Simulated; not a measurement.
{"formula": "Ti5B2Se", "space_group": "I4/mcm", "property": "orbital make-up of the electronic states", "method": {"name": "r²SCAN, with Löwdin's projections of the states", "program": "our DFT code", "known_error": "In our tests on 61 crystals, our DFT code and VASP agreed within 0.05 eV on a centre and 1 point on a share nine times in ten, but another choice of orbitals often changes a share by 10 to 60% of itself, and typically moves a centre by 0.1 eV, or by 0.3 for an early metal's d and 0.7 for a metal's p."}, "notes": ["Our DFT code projects the states on free atoms' orbitals, made orthogonal by Löwdin's method, and our own script averages over energy, so counts and shares are approximate.", "A shell's centre is the mean energy of the middle 80% of its filled states, over all its element's atoms, and its marks are the means around their 10% and 90% points. Its count includes its share of the bonds, so a formally empty shell has one too.", "Energies are from the Fermi level, and states are counted down to −17 eV. A shell may have gaps between its marks, so its centre is a mean and needn't be a level. Weight in a distant band can pull a mark far out, and the centre too.", "Densities of states are of both spins, and are converged to about 5%, except beside narrow peaks and in dips. Those at the Fermi level are averaged over about 0.1 eV, so beside a steep edge they take in its tail.", "The rest of the states lies in shells that aren't named, such as most elements' outer s, or in no orbital, as between the atoms. Most metals' empty p shells aren't projected on, so their neighbours' counts and shares take in part of that weight.", "These states are calculated without spin–orbit coupling, which would split Se 4p.", "The remaining notes are on the crystal's structure and ground state.", "r²SCAN can give a metal moments that are too large, or that the real one lacks, and can choose the wrong order."], "values": {"filled_shells": {"Ti 3d": {"electrons_per_atom": 3.0, "centre_eV": -1.56, "lower_mark_eV": -5.3, "upper_mark_eV": -0.3}, "B 2p": {"electrons_per_atom": 2.7, "centre_eV": -2.88, "lower_mark_eV": -6.0, "upper_mark_eV": -1.3}, "Se 4p": {"electrons_per_atom": 4.4, "centre_eV": -5.92, "lower_mark_eV": -6.7, "upper_mark_eV": -4.3}}, "states_at_the_fermi_level_per_eV_per_atom": 0.7, "mean_states_per_eV_per_atom_in_ranges_from_the_fermi_level": {"−1.5 to 0 eV": 0.83, "−0.3 to 0 eV": 0.76, "0 to 0.3 eV": 0.79, "0 to 1.5 eV": 0.52}, "shares_at_the_fermi_level_percent": {"Ti 3d": 89, "B 2p": 4, "Se 4p": 1, "the rest": 7}, "states_at_the_fermi_level_per_eV_per_atom_of_its_element": {"Ti 3d": 1.0, "B 2p": 0.1, "Se 4p": 0.032}}, "structure": {"cell": {"a": 6.066, "c": 11.54}, "sites": [["Ti", "4c", 0, 0, 0], ["Ti", "16l", 0.1712, 0.6712, 0.1344], ["B", "8h", 0.3899, 0.8899, 0], ["Se", "4a", 0, 0, 0.25]], "relaxed_in": "r²SCAN", "starting_structure": "a calculated one from the Alexandria database"}, "ground_state": {"method": "r²SCAN", "program": "our DFT code", "energy_above_hull_meV_per_atom": 28, "magnetic_order": "antiferromagnetic"}, "notes_on_the_results": {"notes": ["Within 1.5 eV of the Fermi level the density of states, per eV and atom and averaged over about 0.1 eV, is highest (1.43) at −0.50 eV. It stays above half of that from −0.93 to −0.12 eV. Within 1.5 eV of the Fermi level it is lowest (0.20) at +0.85 eV."]}, "run_times": {"this_property": ["Our DFT code, r²SCAN single point with density of states (32 atoms, 108 k-points, 726-point k-mesh for the density of states, spin-polarised): 2.4 min on 16 vCPUs (AMD EPYC)."]}}